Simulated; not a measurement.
{"formula": "Ba2AuGa3Al4", "space_group": "P-4m2", "property": "Bader charges", "method": {"name": "r²SCAN, with Bader's analysis of the density", "program": "our DFT code", "known_error": "In our tests on over 100 crystals, our DFT code's and VASP's mean charges of an element differed by 0.01 e in the median, and by about 0.3 e at most, in perchlorates, where our DFT code's match a calculation with all the electrons."}, "notes": ["Sites are numbered by element in the order of the structure's list, and are given only where an element's atoms differ by 0.05 e or more.", "A Bader charge is not an oxidation state: in a salt it's usually smaller, and in an alloy it also counts how the atoms share the space.", "Our own script averages the atoms' charges, and gives any maximum of the density on a bond between two like atoms of a non-metal or metalloid to those atoms.", "Electrons between the atoms, as in an electride, count as an atom's unless the density has a maximum there.", "The values leave out spin–orbit coupling."], "structure": {"cell": {"a": 4.532, "c": 11.036}, "sites": [["Ba", "2g", 0, 0.5, 0.2497], ["Au", "1a", 0, 0, 0], ["Ga", "1b", 0.5, 0.5, 0], ["Ga", "2g", 0, 0.5, 0.6325], ["Al", "1c", 0.5, 0.5, 0.5], ["Al", "1d", 0, 0, 0.5], ["Al", "2g", 0, 0.5, 0.878]], "relaxed_in": "r²SCAN", "starting_structure": "a calculated one from the Alexandria database"}, "values": {"mean_charges_e": {"Ba": 1.19, "Au": -1.88, "Ga": -1.32, "Al": 0.87}, "charges_of_unlike_sites_e": {"Ga1": -0.95, "Ga2": -1.51, "Al1": 0.65, "Al2": 0.65, "Al3": 1.09}, "mean_basin_volumes_Å3": {"Ba": 26.0, "Au": 31.4, "Ga": 27.7, "Al": 15.1}}, "ground_state": {"method": "r²SCAN", "program": "our DFT code", "energy_above_hull_meV_per_atom": 31, "magnetic_order": "none"}, "run_times": {"this_property": ["Our DFT code, r²SCAN single point with Bader charges (10 atoms, 384 k-points): 36 s on 4 vCPUs (AMD EPYC)."]}}